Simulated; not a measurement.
{"formula": "RbAgSeO4", "space_group": "P6_3", "property": "orbital make-up of the electronic states", "method": {"name": "r²SCAN, with Löwdin's projections of the states", "program": "our DFT code", "known_error": "In our tests on 61 crystals, our DFT code and VASP agreed within 0.05 eV on a centre and 1 point on a share nine times in ten, but another choice of orbitals often changes a share by 10 to 60% of itself, and typically moves a centre by 0.1 eV, or by 0.3 for an early metal's d and 0.7 for a metal's p."}, "notes": ["Our DFT code projects the states on free atoms' orbitals, made orthogonal by Löwdin's method, and our own script averages over energy, so counts and shares are approximate.", "A shell's centre is the mean energy of the middle 80% of its filled states, over all its element's atoms, and its marks are the means around their 10% and 90% points. Its count includes its share of the bonds, so a formally empty shell has one too.", "What a shell has below the lowest energy that is counted, as in the 2s bands of N, O and F, is left out, so its count can be short.", "Energies are from the valence-band top, and states are counted down to −12 eV, or −17 for Rb 4p. A shell may have gaps between its marks, so its centre is a mean and needn't be a level. Weight in a distant band can pull a mark far out, and the centre too.", "The shares of the highest filled and the lowest empty state are means over any states that are degenerate with them. Those within 0.3 eV can differ, since a flatter band nearby can outweigh that state.", "These states are calculated without spin–orbit coupling, which would split Rb 4p and Se 4p.", "The remaining notes are on the crystal's structure and ground state.", "r²SCAN puts Cu's and Ag's filled d levels too high, so such a compound's gap is typically 0.8 to 1.5 eV too narrow, and can close."], "caution": "Some of these results are doubtful; see the notes after them.", "structure": {"cell": {"a": 5.656, "c": 9.508}, "sites": [["Rb", "2a", 0, 0, 0], ["Ag", "2b", "1/3", "2/3", 0.2231], ["Se", "2b", "1/3", "2/3", 0.7974], ["O", "2b", "1/3", "2/3", 0.9702], ["O", "6c", 0.0885, 0.7214, 0.7396]], "relaxed_in": "r²SCAN", "starting_structure": "a calculated one, made by putting other elements into a structure from the Materials Project or the Crystallography Open Database and relaxing it with the learned potential PET-OMat"}, "values": {"filled_shells": {"Rb 4p": {"electrons_per_atom": 6.0, "centre_eV": -9.0, "lower_mark_eV": -9.1, "upper_mark_eV": -8.9}, "Ag 4d": {"electrons_per_atom": 9.9, "centre_eV": -1.1, "lower_mark_eV": -2.9, "upper_mark_eV": -0.3}, "Se 4p": {"electrons_per_atom": 1.4, "centre_eV": -5.97, "lower_mark_eV": -6.2, "upper_mark_eV": -4.0}, "O 2p": {"electrons_per_atom": 4.9, "centre_eV": -2.91, "lower_mark_eV": -6.4, "upper_mark_eV": -0.7}}, "shares_within_0.3_eV_of_the_valence_band_top_percent": {"Ag 4d": 59, "O 2p": 39, "the rest": 2}, "shares_within_0.3_eV_of_the_conduction_band_bottom_percent": {"O 2p": 15, "Ag 4d": 1, "the rest": 84}, "shares_of_the_highest_filled_state_percent": {"Ag 4d": 58, "O 2p": 40, "the rest": 2}, "shares_of_the_lowest_empty_state_percent": {"O 2p": 13, "Ag 4d": 1, "the rest": 86}}, "ground_state": {"method": "r²SCAN", "program": "our DFT code", "energy_above_hull_meV_per_atom": 19, "magnetic_order": "none"}, "notes_on_the_results": {"notes": ["The highest energy at which Rb 4p holds most of the states is −8.71 eV, and the next band begins 2.45 eV above that.", "The rest of the states lies in shells that aren't named, such as most elements' outer s, or in no orbital, as between the atoms. At the conduction-band bottom it is so large that the named shells are a poor description. Most metals' empty p shells aren't projected on, so their neighbours' counts and shares take in part of that weight."]}, "run_times": {"this_property": ["Our DFT code, r²SCAN single point with density of states (14 atoms, 75 k-points, 864-point k-mesh for the density of states): 29 s on 16 vCPUs (Intel Xeon)."]}}